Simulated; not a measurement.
{"formula": "Hf2SnC", "space_group": "P6_3/mmc", "property": "surface energy and work function", "of": {"face": "(1 0 -1 0)", "termination": "Sn (out of Hf2Sn), with 2 Hf (out of Hf2Sn) at 0.96 Å and 2 C at 1.92 Å beneath it as cut"}, "method": {"name": "r²SCAN on a slab", "program": "dft", "known_error": "In our r²SCAN tests, work functions were 0.2 eV too low on average and up to 0.7 (37 faces of 16 crystals), and five elements' mean surface energies within 21% of measurement; compounds' are untested."}, "notes": ["The surface stress is rough: in our test on one face of a metal, it went from 0.8 to 1.9 N/m with the mesh and the thickness.", "The cut isn't flat, but goes round some atoms.", "The cut breaks 25.0 Hf–Hf (3.12 to 3.33 Å), 8.3 Hf–C (2.28 Å), 8.3 Hf–Sn (3.06 Å) and 8.3 Sn–Sn (3.33 Å) bonds per nm², for the two new faces together.", "The slab is bare and stoichiometric. A learned potential (PET-OMat) chose its cut and starting positions, from which r²SCAN relaxed it. A reconstruction may have been missed, and no other thickness was tried.", "The values leave out spin–orbit coupling."], "values": {"surface_energy_J_per_m2": 1.67, "work_function_eV": 3.75, "tensile_surface_stress_averaged_over_directions_N_per_m": 1.8, "outer_atoms_move_out_from_slab_middle_A": {"Sn": 0.06}}, "structure": {"cell": {"a": 3.329, "c": 14.432}, "sites": [["Hf", "4f", "1/3", "2/3", 0.585], ["Sn", "2c", "1/3", "2/3", 0.25], ["C", "2a", 0, 0, 0]], "relaxed_in": "r²SCAN", "starting_structure": "a calculated one from the Materials Project", "slab": {"atoms": 32, "thickness_A": 11.5, "surface_cell": {"a": 3.33, "b": 14.43, "gamma": 90.0}}}, "ground_state": {"method": "r²SCAN", "program": "dft", "energy_above_hull_meV_per_atom": 0, "magnetic_order": "none"}, "run_times": {"this_property": ["The learned potential PET-OMat, first guess at the structure, which DFT may not use (8 atoms): 9 s on 4 vCPUs (AMD EPYC).", "The learned potential PET-OMat, screening and relaxations of candidate slabs, 3 runs (at most 112 atoms): from 46 s (1 face) to 3.0 min (13 faces) on 16 vCPUs, summing to 5.2 min.", "r²SCAN relaxation in a fixed cell (8 atoms, 121 k-points, cell with vacuum, 5 steps): 23 s on 4 vCPUs (Intel Xeon 6975P-C).", "r²SCAN relaxation in a fixed cell (32 atoms, 33 k-points, cell with vacuum, 6 steps): 58 s on 16 vCPUs (AMD EPYC).", "r²SCAN single point, 3 runs (8 atoms): from 22 s (1,445 k-points) to 3.3 min (1,564 k-points) on 4 vCPUs, summing to 5.0 min.", "r²SCAN single point (32 atoms, 68 k-points, cell with vacuum): 7 s on one H100 GPU.", "r²SCAN single point, 2 runs: 1.8 min (8 atoms, 1,564 k-points) and 3.8 min (32 atoms, 68 k-points, cell with vacuum) on 4 vCPUs (Intel Xeon).", "r²SCAN relaxation in a fixed cell (32 atoms, 33 k-points, cell with vacuum, 6 steps): 2.1 min on 16 vCPUs (AMD EPYC).", "Together these used 2.9 vCPU-hours and 7 s of an H100.", "These runs were for 3 cuts of its faces together."]}}